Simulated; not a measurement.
{"formula": "K2CePa2Se6", "space_group": "C2/m", "property": "electric field gradients and quadrupole couplings", "method": {"name": "r²SCAN+rVV10", "program": "dft", "known_error": "In our tests on 74 crystals, none a known magnet or with a U, 83 quadrupole couplings lay typically 10% from the measured ones, but small ones can be far off, and in four salts with nearly degenerate d orbitals Fe's Mössbauer splittings were mostly 1.6 to 3 times too large."}, "notes": ["The gradients are for atoms at rest. Vzz is the tensor's principal value of largest size. A coupling is the size of eQVzz/h, for the isotope's tabulated quadrupole moment Q (Stone, IAEA, INDC(NDS)-0833, 2021). A site's number counts its element's sites in the structure's order.", "Spin–orbit coupling is left out, which can move the gradients at and beside Ce and Pa. In our tests it moved some heavy elements' by next to nothing, and Bi's in Bi₂Se₃ by over half.", "The gradients are those of the magnetic state, whose order, uneven filling of the orbitals or slight distortion can give a site a gradient or an asymmetry that the structure's symmetry forbids. Where it makes a site's atoms differ, the largest is given. An NQR line leaves out the hyperfine field of that order, which would split it.", "The remaining notes are on the crystal's structure and ground state.", "Few compounds of Pa have been made, so a missing competing phase is likelier than usual.", "r²SCAN leaves the 4f electron of trivalent Ce at the Fermi level, which can make an insulator a metal. A partly filled 4f shell has several states in r²SCAN, and a calculation can end in one that is up to 0.1 eV per atom above the lowest.", "A partly filled 5f shell has several states in r²SCAN, and a calculation can end in one that is up to 0.1 eV per atom above the lowest, with another gap and another ranking of the magnetic orders.", "r²SCAN puts the filled 5f levels of protactinium too high and the empty ones too low, which can close a gap, and then makes its magnetic order unreliable.", "r²SCAN+rVV10 can give a metal moments that are too large, or that the real one lacks, and can choose the wrong order."], "caution": "Some of these results are doubtful; see the notes after them.", "structure": {"cell": {"a": 7.379, "b": 12.774, "c": 8.019, "beta": 107.25}, "sites": [["K", "4g", 0, 0.1656, 0], ["Ce", "2c", 0, 0, 0.5], ["Pa", "4h", 0, 0.3376, 0.5], ["Se", "4i", 0.2704, 0, 0.2865], ["Se", "8j", 0.2369, 0.1733, 0.7065]], "relaxed_in": "r²SCAN+rVV10", "starting_structure": "a calculated one from the Alexandria database"}, "values": {"sites": {"K": {"Vzz_1e21_V_per_m2": -1.09, "asymmetry": 0.01, "Vzz_axis": "at 44° to its shortest bond (to Se)", "isotope": "39K", "quadrupole_coupling_size_MHz": 1.59, "highest_NQR_line_MHz": 0.795}, "Ce": {"Vzz_1e21_V_per_m2": null}, "Pa": {"Vzz_1e21_V_per_m2": null}, "Se1": {"Vzz_1e21_V_per_m2": 1.11, "asymmetry": 0.21}, "Se2": {"Vzz_1e21_V_per_m2": 1.2, "asymmetry": 0.79}}}, "ground_state": {"method": "r²SCAN+rVV10", "program": "dft", "energy_above_hull_meV_per_atom": 58, "magnetic_order": "ferromagnetic", "kind_of_order_is_decided_in_this_method": false}, "notes_on_the_results": {"notes": ["In 10²¹ V/m², Vzz comes out as +4.07 (asymmetry 0.28) at Ce and +11.5 (asymmetry 0.02) at Pa. That isn't given as a value, since the f shell may be partly filled, and this calculation can't be relied on for which of its orbitals are filled.", "At Se1 and Se2, a coarser mesh of k-points may change the gradient by up to a quarter, or by 0.04 × 10²¹ V/m² where it is small.", "The remaining notes are on the crystal's structure and ground state.", "The ground state's moments on protactinium are the spins alone, without the orbital moments that spin–orbit coupling brings. The real moments on protactinium, and their order, may be quite different, or they may vanish.", "The magnetic order is undecided, since the lowest states are too close to rank with confidence.", "Spin–orbit coupling takes the ground state's density of states at the Fermi level from 0.25 to 0.36 per eV per atom."]}, "run_times": {"this_property": ["r²SCAN+rVV10 single point with electric field gradients, 2 runs (11 atoms, spin-polarised): 2.9 min (567 k-points) and 7.5 min (294 k-points) on 16 vCPUs."]}}